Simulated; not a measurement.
{"formula": "LiAg2Br3", "space_group": "Cc", "property": "relaxed structure and formation energy", "method": {"name": "r²SCAN+rVV10", "program": "dft"}, "notes": ["A learned potential took the relaxation's first steps, and DFT finished it. No distortion of lower symmetry was looked for, except any that an order of spins or orbitals brings, so the crystal may be unstable against one.", "The hull is built from a list of measured and predicted phases of these elements, in the same method. Most of those were relaxed by a learned potential and then loosely by DFT, which in a few left the potential's cell as it was.", "In our tests the cohesive energies of 22 transition metals missed by 0.4 eV per atom on average, and a compound carries its elements' errors in proportion.", "A label such as Ag1 counts that element's sites, in the structure's order.", "The formation energy is relative to bcc Li, fcc Ag and solid Br₂.", "Our list of phases has no other structure of this formula, so none was compared.", "r²SCAN+rVV10 puts Cu's and Ag's filled d levels too high, so such a compound's gap is typically 1 to 2 eV too narrow, and can close."], "structure": {"cell": {"a": 7.302, "b": 12.949, "c": 7.376, "beta": 108.28}, "sites": [["Li", "4a", 0, 0.0838, 0], ["Ag", "4a", 0.0157, 0.2378, 0.5093], ["Ag", "4a", 0.4973, 0.0827, 0.5061], ["Br", "4a", 0.1131, 0.0685, 0.3559], ["Br", "4a", 0.1261, 0.2427, 0.8911], ["Br", "4a", 0.1405, 0.4125, 0.3885]], "relaxed_in": "r²SCAN+rVV10", "before_relaxation": {"source": "a calculated one from the Alexandria database", "space_group": "Cc", "cell": {"a": 7.525, "b": 13.105, "c": 7.552, "beta": 109.34}, "sites": [["Li", "4a", 0, 0.0816, 0], ["Ag", "4a", 0.0013, 0.2434, 0.4972], ["Ag", "4a", 0.4979, 0.0833, 0.4987], ["Br", "4a", 0.1141, 0.0728, 0.3593], ["Br", "4a", 0.1175, 0.2413, 0.8798], ["Br", "4a", 0.1397, 0.4143, 0.3814]]}}, "values": {"formation_energy_eV_per_atom": -0.813, "energy_above_hull_meV_per_atom": 56, "cohesive_energy_eV_per_atom": 2.88, "band_gap_eV": 2.28, "gap_is_direct": true, "least_direct_gap_eV": 2.28, "density_g_per_cm3": 4.64, "volume_Å3_per_atom": 27.59, "magnetic_order": "none", "dimensions_of_bonding": 3, "is_polar": true, "nearest_neighbours_Å": {"Li–Br": 2.49, "Ag–Br": 2.66}, "neighbours": {"Li": "4 Br (2 at 2.49 and 2 at 2.50 Å) [LiBr₄ tetrahedron]", "Ag1": "4 Br at 2.66 to 2.71 Å [AgBr₄ tetrahedron, angles 104 to 116°]", "Ag2": "4 Br (2 at 2.68, 1 at 2.69 and 1 at 2.70 Å) [AgBr₄ tetrahedron, angles 105 to 117°]", "Br1": "2 Li at 2.50 Å and 2 Ag at 2.66 and 2.68 Å", "Br2": "1 Li at 2.49 Å and 3 Ag (1 at 2.68, 1 at 2.69 and 1 at 2.71 Å)", "Br3": "1 Li at 2.49 Å and 3 Ag (1 at 2.68, 1 at 2.69 and 1 at 2.70 Å)"}, "lowest_mixture_of_other_formulas": [{"formula": "AgBr", "space_group": "Fm-3m", "share_of_atoms": 0.667, "formation_energy_eV_per_atom": -0.436, "structure_is_from": "the Materials Project"}, {"formula": "LiBr", "space_group": "Fm-3m", "share_of_atoms": 0.333, "formation_energy_eV_per_atom": -1.736, "structure_is_from": "the Materials Project"}], "energy_above_that_mixture_meV_per_atom": 56}, "notes_on_the_results": {"notes": ["Through its 4 Br, Li shares corners with 2 Li (Li–Br–Li 118°) and 10 Ag. Through its 4 Br, each Ag shares corners with 5 Li and 7 Ag (Ag–Br–Ag 99 to 112°).", "No moments survive from a start with parallel spins.", "The band gap is direct, at Γ."], "on_the_method": {"known_error": "On compounds with a large volume per atom in our tests, it missed measured formation enthalpies by 0.06 eV per atom and volumes by 1.7% on average. Its competing phases and elements may have used any of our builds. Put on one zero, their energies agreed within 0.13 meV per atom in nine of ten, but about one magnetic run in fifty ended in another state."}}, "run_times": {"relaxation_and_ground_state": ["The learned potential PET-MAD, first guess at the structure, which DFT may not use (12 atoms): 10 s on 4 vCPUs (AMD EPYC).", "r²SCAN+rVV10 single point (12 atoms, 3×3×3 k-mesh, spin-polarised): 30 s on 4 vCPUs (Intel Xeon).", "r²SCAN+rVV10 single point (12 atoms, 5×5×5 k-mesh): 5 s on 16 vCPUs (AMD EPYC).", "r²SCAN+rVV10 relaxation (12 atoms, 3×3×3 k-mesh, 7 steps): 7 s on 16 vCPUs (AMD EPYC).", "r²SCAN+rVV10 single point with band energies (12 atoms, 30 k-points, bands at 78 k-points): 20 s on 16 vCPUs (Intel Xeon).", "r²SCAN+rVV10 single point with band energies (12 atoms, 30 k-points, bands at 5 k-points): 17 s on 4 vCPUs (Intel Xeon).", "Together these used 12 vCPU-minutes."]}}